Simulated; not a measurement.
{"formula": "La(CO3)F", "space_group": "P-62m", "property": "point defect", "of": {"defect": "interstitial La"}, "method": {"name": "r²SCAN supercell at one k-point, searched from several starting structures in PBEsol, corrected for its size, and set against HSE06's band edges", "program": "VASP 6.6.1, with our DFT code for the band edges and the permittivity, and pydefect 0.10.1 for the correction", "known_error": "This sort of defect wasn't checked systematically, but donors' levels deeper than 0.1 eV were 0.4 eV from measured ones on average, and anion vacancies' 0.6 eV; formation energies were 0.5 eV off for Schottky and Frenkel pairs, nearly all in halides, and a like calculation of neutral oxygen vacancies was 0.8 eV off."}, "notes": ["Charges from +3 to +1 were calculated, in a supercell of 108 atoms whose images lie 9.8 Å apart. There, at one mean-value k-point, away from Γ, VASP relaxed seven defect structures with PBEsol, and then, with r²SCAN, the best at each charge that the defect held. A relaxation stops, often at its first step in the second functional, once it is predicted to gain under 4 meV more in the first or 8 meV in the second, and that gain is counted. One that runs out of steps may have up to 50 meV left. The size correction (after Kumagai and Oba) uses a static permittivity of 12.6 to 13.6 by axis.", "Each charge's spin was chosen at a k-point that splits degenerate levels, and in PBEsol unless another came close there, so a higher one may be the true one. Only its likeliest places were calculated, so a lower one may have been missed. Only the nearest neighbours are listed, so longer bonds may be left out.", "The remaining notes are on the crystal's structure and ground state.", "The gap in r²SCAN is typically 20 to 30% too narrow, by our tests."], "caution": "Some of these results are doubtful; see the notes after them.", "structure": {"cell": {"a": 7.254, "c": 4.922}, "sites": [["La", "3f", 0.3271, 0, 0], ["C", "3g", 0.6015, 0, 0.5], ["O", "3g", 0.4231, 0, 0.5], ["O", "6i", 0.6853, 0, 0.2715], ["F", "1a", 0, 0, 0], ["F", "2c", "1/3", "2/3", 0]], "relaxed_in": "r²SCAN", "starting_structure": "a calculated one from the Materials Project"}, "values": {"stable_charges": null, "transition_levels": null, "formation_energy_with_fermi_level_at_valence_band_top_eV": null, "formation_energy_with_fermi_level_in_mid_gap_eV": null}, "ground_state": {"method": "r²SCAN", "program": "our DFT code", "energy_above_hull_meV_per_atom": 0, "magnetic_order": "none"}, "notes_on_the_results": {"notes": ["The band edges are HSE06's, by our DFT code, 6.8 eV apart. Aligned by the mean electrostatic potential, HSE06's valence-band top lies 0.85 eV below r²SCAN's, and its conduction-band bottom 1.06 eV above r²SCAN's, whose gap is 4.93 eV with the supercell's settings. Unless it is said below, a deep level stays put while those edges move, so its depth changes by that edge's shift.", "The defect's levels aren't settled, since at a charge of +1 the whole cell rearranged. Started from the same rearrangement, the perfect supercell falls by 0.46 eV in PBEsol, so at the search's rough settings the crystal itself isn't stable.", "The study goes on without counting those runs of the defect, so none of the numbers below is settled. The perfect crystal itself may gain by the distortion that one of the defect's states sets off. As the Fermi level rises through the gap, the defect's charge goes from +3 to +2, then +1, then 0. (+3/+2) lies 4.89 eV above the valence-band top and 1.95 eV below the conduction-band bottom. (+2/+1) lies 5.59 eV above the valence-band top and 1.24 eV below the conduction-band bottom. (+1/0) isn't settled: at a charge of 0, its electron might trap itself in so polar a crystal, and no distortion that would trap it was calculated. It isn't known whether the defect can turn negative.", "At a charge of +3, it has 2 F at 2.35 Å and 9 O at 2.54 to 2.75 Å. At a charge of +2, with one unpaired electron and 74% of the atoms' spin on three La, it has 2 F at 2.39 Å and 9 O at 2.56 to 2.87 Å. At a charge of +1, it has 2 F at 2.42 Å and 9 O at 2.58 to 2.89 Å.", "Formation energy, not settled: 3.12 eV with the Fermi level in mid-gap (−7.13 eV at the valence-band top and 10.00 eV or less at the conduction-band bottom), under the conditions of growth that favour the defect most, with a chemical potential, counted from the element at 0 K, of −5.79 eV for La, in equilibrium with elemental C, solid La₂O₂(CO₃) from the Materials Project and solid LaOF from the Materials Project. Under the conditions that favour it least, it costs 3.79 eV more. Where the energy is below zero, the defect would form until it had moved the Fermi level.", "At a charge of +2 the defect can capture a hole from the valence-band top, which frees 4.89 eV. Its luminescence isn't settled, since its levels aren't, so these numbers are only for information. The atoms then move, by 2.3 amu^½ Å in mass-weighted distance, and give 0.85 eV to phonons, so the emission peaks at 4.04 eV. Of that relaxation, 0.43 eV is the correction for the cell's size, mostly for the ions' polarisation beyond it. The motion and its forces are only those within the cell. By the forces that set off that motion, the phonons' mean energy is 64 meV, and so the Huang–Rhys factor is 13. That makes the band 0.55 eV wide at half its height in the cold, and 0.60 eV at 300 K. The two states' parabolas cross 4.8 eV up, which is the classical barrier to capture without light. Any error in HSE06's gap passes into these energies.", "At a charge of +3 and +1 at least one starting structure didn't settle, or rearranged the whole cell, and is left out. Where La has a partly filled d or f shell, its levels are less sure, since r²SCAN misplaces such a shell. Much of the conduction-band bottom lies on La, whose 4f levels r²SCAN misplaces, so the defect's levels are less sure than usual.", "These further numbers aren't settled. Another state at a charge of +1 isn't counted, since the whole cell rearranged. If it is counted, then by r²SCAN's own states, at +3, +2 and +1, (+3/+1) lies 2.64 eV below the conduction-band bottom. A rearranged cell's energy may include the 0.46 eV that the perfect supercell gains too. With a calculated band mass of 17 free-electron masses, a hydrogen-like model would bind the electron at a charge of 0 by roughly 1.4 eV, though it doesn't hold for so tight an orbit."]}, "run_times": {"this_property": ["Our DFT code, r²SCAN single point (18 atoms, 80 k-points): 11 s on 4 vCPUs (AMD EPYC).", "Our DFT code, HSE06 single point with band energies (18 atoms, 36 k-points, bands at 2 k-points): 55 s on 16 vCPUs (AMD EPYC).", "Our DFT code, r²SCAN single point with band energies (18 atoms, 96 k-points, bands at 4 k-points): 11 s on 4 vCPUs (AMD EPYC).", "Our DFT code, r²SCAN DFPT Γ-point phonons, permittivity and Born charges with their ground state (18 atoms, 80 k-points, further k-points of its own for the field's response): 50 s on 16 vCPUs (AMD EPYC).", "pydefect, finite-size charge corrections, 15 runs: 2 to 4 s each on 4 vCPUs, summing to 38 s.", "Its runs, timed or not, include those on the perfect crystal, and any on an element, but not those behind its hull of competing phases."]}}